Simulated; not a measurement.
{"formula": "BaMgBiF", "space_group": "P4/nmm", "property": "point defect", "of": {"defect": "interstitial H"}, "method": {"name": "r²SCAN+rVV10 supercell at one k-point, searched from several starting structures in PBEsol, relaxed in VASP, given its energies by single points in our DFT code, corrected for its size, and set against HSE06's band edges", "program": "VASP 6.6.1 for the supercells' structures, with our DFT code for their energies, our DFT code for the band edges and the permittivity, and pydefect 0.10.1 for the correction", "known_error": "Hydrogen's levels were 0.07 eV from measured ones on average in eight semiconductors; formation energies were 0.5 eV off for Schottky and Frenkel pairs, nearly all in halides, and a like calculation of neutral oxygen vacancies was 0.8 eV off. All those tests but the oxygen vacancies' had VASP's energies for the supercells, and not our DFT code's. The cells weren't relaxed again in our DFT code, which would usually change the energies only slightly."}, "notes": ["Charges from +1 to −1 were calculated, in a supercell of 48 atoms whose images lie 10.4 Å apart. There, at one mean-value k-point, away from Γ, VASP relaxed eleven defect structures with PBEsol, and then, with r²SCAN+rVV10, the best at each charge that the defect held. A relaxation stops, often at its first step in the second functional, once it is predicted to gain under 4 meV more in the first or 8 meV in the second, and that gain is counted. One that runs out of steps may have up to 50 meV left. The size correction (after Kumagai and Oba) uses a static permittivity of 14.4 to 15.7 by axis.", "H₂ is taken as no richer than at 1000 K and 1 bar, and all else is at 0 K. Steam and hydrogen's other gaseous compounds are counted only as solids at 0 K, so in a crystal that hydrogen reduces easily the true formation energy is higher.", "Only its likeliest places were calculated, so a lower one may have been missed. Only the nearest neighbours are listed, so longer bonds may be left out.", "The remaining notes are on the crystal's structure and ground state.", "Without spin–orbit coupling, the gap in r²SCAN+rVV10 of a compound of Pb, Bi or Po can be far wider than the real one, as it is in PbTe and Bi₂Te₃.", "With spin–orbit coupling a gap in r²SCAN+rVV10 is usually too narrow, so it needn't be nearer the real one than the gap without."], "caution": "Some of these results are doubtful; see the notes after them.", "values": {"host_band_gap_eV": 1.5, "stable_charges": [1, -1], "further_charges_may_be_stable": true, "transition_levels": [{"charges": "+1/-1", "above_valence_band_eV": 0.45, "below_conduction_band_eV": 1.05}], "formation_energy_with_fermi_level_at_valence_band_top_eV": {"+1": 1.35, "-1": 2.25}, "formation_energy_with_fermi_level_in_mid_gap_eV": 1.5, "growth_for_these_energies": {"favours_the_defect": "most", "chemical_potentials_from_elements_at_0_K_eV": {"H": -0.71}, "in_equilibrium_with": ["H₂ gas at 1000 K and 1 bar"]}}, "structure": {"origin_choice": 2, "cell": {"a": 4.656, "c": 9.748}, "sites": [["Ba", "2c", 0.25, 0.25, 0.3655], ["Mg", "2a", 0.75, 0.25, 0], ["Bi", "2c", 0.25, 0.25, 0.8156], ["F", "2b", 0.75, 0.25, 0.5]], "relaxed_in": "r²SCAN+rVV10", "starting_structure": "a calculated one, made by putting other elements into a structure from the Materials Project or the Crystallography Open Database and relaxing it with the learned potential PET-OMat"}, "ground_state": {"method": "r²SCAN+rVV10", "program": "our DFT code", "energy_above_hull_meV_per_atom": 0, "magnetic_order": "none"}, "notes_on_the_results": {"notes": ["Aligned by the mean electrostatic potential, HSE06's valence-band top lies 0.17 eV below r²SCAN+rVV10's, and its conduction-band bottom 0.04 eV above r²SCAN+rVV10's, whose gap is 1.29 eV with the supercell's settings. These values leave out spin–orbit coupling, which narrows the ground state's gap by 0.56 eV. Unless it is said below, a deep level stays put while those edges move, so its depth changes by that edge's shift.", "The formation energies and levels are from single points in our DFT code with r²SCAN+rVV10, at the same k-point, on the structures that VASP relaxed: the perfect cell's and the defect's at charges of +1, 0 and −1, and also as the trapped hole distorts it. The elements' energies are our DFT code's too, as the chemical potentials are. The structures, the spins, the orbitals that decide which states count and the relaxation that follows a capture are VASP's. So are r²SCAN's own gap and band edges above.", "The level (+1/−1) takes more than one electron at once, but there the charge 0 lies 0.06 eV higher with its hole self-trapped (and its self-interaction taken out), so near that a negative U isn't shown.", "At a charge of +1, it has 1 Bi at 1.84 Å. At a charge of −1, it has 4 Mg at 2.31 to 2.36 Å and 1 Ba at 2.50 Å.", "The following capture's numbers are only for information, and aren't settled, since one of its two states is never stable. At a charge of 0 the defect can capture an electron from the conduction-band bottom, which frees 1.11 eV. The atoms then move, by 2.5 amu^½ Å in mass-weighted distance, and give 0.60 eV to phonons, so the emission peaks at 0.51 eV. Of that relaxation, 0.13 eV is the correction for the cell's size, mostly for the ions' polarisation beyond it. The motion and its forces are only those within the cell. By the forces that set off that motion, the phonons' mean energy is 88 meV, and so the Huang–Rhys factor is 6.8. That makes the band 0.54 eV wide at half its height in the cold, and 0.56 eV at 300 K. The two states' parabolas cross 0.11 eV up, which is the classical barrier to capture without light. Any error in HSE06's gap passes into these energies. This capture is at the level (0/−1), 0.39 eV above the valence-band top and 1.11 eV below the conduction-band bottom. That isn't among the levels above, since the state at a charge of 0 misses being stable by 0.06 eV where it comes nearest. In that state the hole traps itself. 46% of its orbital is on one Bi, with 15% on one H nearby. The Bi's 4 bonds to Mg, of 2.99 Å, lengthen by 0.02 Å, and its 5 bonds to Ba, of 3.64 to 4.16 Å, lengthen by between 0.05 and 0.15 Å. Farther out, one H at 2.98 Å moves most, by 0.33 Å inwards.", "With the Fermi level at the valence-band top, the formation energy is 1.86 eV at a charge of 0. By these runs that charge is never stable."]}, "run_times": {"this_property": ["Our DFT code, r²SCAN single point, 2 runs (8 atoms): 9 s (75 k-points) and 16 s (192 k-points) on 4 vCPUs (AMD EPYC).", "Our DFT code, r²SCAN single point with band energies, 2 runs (8 atoms, 75 k-points): 7 s (bands at 3 k-points) and 25 s (bands at 58 k-points) on 4 vCPUs (AMD EPYC).", "Our DFT code, HSE06 single point (8 atoms, 64 k-points): 24 s on 16 vCPUs (AMD EPYC).", "Our DFT code, r²SCAN single point with band energies (8 atoms, 147 k-points, bands at 4 k-points): 11 s on 4 vCPUs (AMD EPYC).", "Our DFT code, r²SCAN DFPT Γ-point phonons, permittivity and Born charges with their ground state (8 atoms, 100 k-points, 500-point k-mesh for the density and further k-points of its own for the field's response): 59 s on 16 vCPUs (AMD EPYC).", "pydefect, finite-size charge corrections, 15 runs: 2 to 4 s each on 4 vCPUs, summing to 35 s.", "Our DFT code, r²SCAN+rVV10 single point, 5 runs (1 k-point): from 20 s (49 atoms, charged cell) to 40 s (49 atoms, spin-polarised) on 4 vCPUs (Intel Xeon), summing to 2.1 min.", "Our DFT code, r²SCAN+rVV10 single point with band energies, 2 runs (8 atoms, 147 k-points): 8 s (bands at 4 k-points) and 9 s (bands at 16 k-points) on 4 vCPUs (Intel Xeon).", "Its runs, timed or not, include those on the perfect crystal, and any on an element, but not those behind its hull of competing phases."]}}